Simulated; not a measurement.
{"series": "Ions by the loss of Me from MMe(NMe3), in the gas", "what_changes": "the central atom, M", "about": "These values are gathered from the members' own records, and the series may have further members that aren't given here. A pair of members is compared in the methods that have both. The methods disagree on it if two put it in opposite orders, each by more than any stated margin, and it's otherwise too close to tell if one is within that margin. Signs are counted likewise. A percentage is null where the mean size is within the margin. Agreement between methods doesn't show that they're right.", "quantities": [{"quantity": "the threshold at 0 K of dissociative attachment, with the electron on what is lost, in eV", "methods_and_checks": ["A threshold is the least energy that an electron has to bring for the parts at rest, with no barrier or resonance calculated, and a negative one means that the step gives out energy. Single points in PySCF, in a triple-zeta basis with diffuse functions (quadruple zeta for CCSD(T)), on ωB97X-D3(BJ) structures, with a shared spin–orbit shift and, unless the value is vertical, zero-point energy. A member may never have been made. Each ion has the lowest form that any start reached. Other isomers weren't searched for, and may lie lower. Thresholds of attachment aren't checked against measurements."], "members": [{"member": "e⁻ + BMe(NMe3) → B(NMe3) + CH3⁻", "ωB97M-V": 3.6, "PBE0-D3(BJ)": 3.54, "r²SCAN-D4": 3.41, "B2GP-PLYP-D3(BJ)": 3.52, "CCSD(T)": 3.48}, {"member": "e⁻ + AlMe(NMe3) → Al(NMe3) + CH3⁻", "ωB97M-V": 3.03, "PBE0-D3(BJ)": 2.88, "r²SCAN-D4": 2.84, "B2GP-PLYP-D3(BJ)": 2.93, "CCSD(T)": 2.92}, {"member": "e⁻ + GaMe(NMe3) → Ga(NMe3) + CH3⁻", "ωB97M-V": 2.63, "PBE0-D3(BJ)": 2.61, "r²SCAN-D4": 2.55, "B2GP-PLYP-D3(BJ)": 2.63, "CCSD(T)": 2.6}, {"member": "e⁻ + InMe(NMe3) → In(NMe3) + CH3⁻", "ωB97M-V": 2.3, "PBE0-D3(BJ)": 2.27, "r²SCAN-D4": 2.22, "B2GP-PLYP-D3(BJ)": 2.28, "CCSD(T)": 2.26}], "agreement": {"margin": 0.05, "all methods": {"on_each_member's_sign": {"agree": 4, "disagree": 0}, "on_each_pair's_order": {"agree": 6, "disagree": 0}}, "PBE0-D3(BJ) against ωB97M-V": {"on_each_member's_sign": {"agree": 4, "disagree": 0}, "on_each_pair's_order": {"agree": 6, "disagree": 0}, "mean_difference": -0.065, "mean_absolute_difference_as_percent_of_the_mean_size": 2.2, "mean_absolute_difference_in_changes_between_members_as_percent_of_their_mean_size": 9.8}, "r²SCAN-D4 against ωB97M-V": {"on_each_member's_sign": {"agree": 4, "disagree": 0}, "on_each_pair's_order": {"agree": 6, "disagree": 0}, "mean_difference": -0.135, "mean_absolute_difference_as_percent_of_the_mean_size": 4.7, "mean_absolute_difference_in_changes_between_members_as_percent_of_their_mean_size": 10.2}, "B2GP-PLYP-D3(BJ) against ωB97M-V": {"on_each_member's_sign": {"agree": 4, "disagree": 0}, "on_each_pair's_order": {"agree": 6, "disagree": 0}, "mean_difference": -0.05, "mean_absolute_difference_as_percent_of_the_mean_size": 1.7, "mean_absolute_difference_in_changes_between_members_as_percent_of_their_mean_size": 8.4}, "CCSD(T) against ωB97M-V": {"on_each_member's_sign": {"agree": 4, "disagree": 0}, "on_each_pair's_order": {"agree": 6, "disagree": 0}, "mean_difference": -0.075, "mean_absolute_difference_as_percent_of_the_mean_size": 2.6, "mean_absolute_difference_in_changes_between_members_as_percent_of_their_mean_size": 7.9}}}, {"quantity": "the threshold at 0 K of dissociative ionisation, in eV", "methods_and_checks": ["A threshold is the least energy that an electron has to bring for the parts at rest, with no barrier or resonance calculated, and a negative one means that the step gives out energy. Single points in PySCF, in a triple-zeta basis with diffuse functions (quadruple zeta for CCSD(T)), on ωB97X-D3(BJ) structures, with a shared spin–orbit shift and, unless the value is vertical, zero-point energy. A member may never have been made. Each ion has the lowest form that any start reached. Other isomers weren't searched for, and may lie lower. The check that follows covers only the members that are marked as within it. On 16 measured thresholds of dissociative ionisation (of halomethanes, three hydrides and three carbonyls), ωB97M-V is off by a mean of 0.25 eV (2.1%), which passes the limit of 3% that was set beforehand, as do its trends."], "members": [{"member": "e⁻ + BMe(NMe3) → B(NMe3)⁺ + CH3 + 2 e⁻", "ωB97M-V": 8.7, "PBE0-D3(BJ)": 8.81, "r²SCAN-D4": 8.73, "B2GP-PLYP-D3(BJ)": 8.63, "CCSD(T)": 8.64}, {"member": "e⁻ + AlMe(NMe3) → Al(NMe3)⁺ + CH3 + 2 e⁻", "ωB97M-V": 7.47, "PBE0-D3(BJ)": 7.55, "r²SCAN-D4": 7.51, "B2GP-PLYP-D3(BJ)": 7.42, "CCSD(T)": 7.6}, {"member": "e⁻ + GaMe(NMe3) → Ga(NMe3)⁺ + CH3 + 2 e⁻", "ωB97M-V": 7.34, "PBE0-D3(BJ)": 7.29, "r²SCAN-D4": 7.27, "B2GP-PLYP-D3(BJ)": 7.23, "CCSD(T)": 7.35}, {"member": "e⁻ + InMe(NMe3) → In(NMe3)⁺ + CH3 + 2 e⁻", "ωB97M-V": 7.08, "PBE0-D3(BJ)": 6.97, "r²SCAN-D4": 6.94, "B2GP-PLYP-D3(BJ)": 6.89, "CCSD(T)": 7.03}], "agreement": {"margin": 0.05, "all methods": {"on_each_member's_sign": {"agree": 4, "disagree": 0}, "on_each_pair's_order": {"agree": 6, "disagree": 0}}, "PBE0-D3(BJ) against ωB97M-V": {"on_each_member's_sign": {"agree": 4, "disagree": 0}, "on_each_pair's_order": {"agree": 6, "disagree": 0}, "mean_difference": 0.0075, "mean_absolute_difference_as_percent_of_the_mean_size": 1.1, "mean_absolute_difference_in_changes_between_members_as_percent_of_their_mean_size": 15.8}, "r²SCAN-D4 against ωB97M-V": {"on_each_member's_sign": {"agree": 4, "disagree": 0}, "on_each_pair's_order": {"agree": 6, "disagree": 0}, "mean_difference": -0.035, "mean_absolute_difference_as_percent_of_the_mean_size": 0.9, "mean_absolute_difference_in_changes_between_members_as_percent_of_their_mean_size": 12.8}, "B2GP-PLYP-D3(BJ) against ωB97M-V": {"on_each_member's_sign": {"agree": 4, "disagree": 0}, "on_each_pair's_order": {"agree": 6, "disagree": 0}, "mean_difference": -0.105, "mean_absolute_difference_as_percent_of_the_mean_size": 1.4, "mean_absolute_difference_in_changes_between_members_as_percent_of_their_mean_size": 9.2}, "CCSD(T) against ωB97M-V": {"on_each_member's_sign": {"agree": 4, "disagree": 0}, "on_each_pair's_order": {"agree": 6, "disagree": 0}, "mean_difference": 0.0075, "mean_absolute_difference_as_percent_of_the_mean_size": 0.8, "mean_absolute_difference_in_changes_between_members_as_percent_of_their_mean_size": 12.6}}}]}